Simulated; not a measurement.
{"series": "Light atoms in amorphous Ti₄₇N₃₃O₂₀", "what_changes": "the guest", "about": "These values are gathered from the members' own records, and the series may have further members that aren't given here. A pair of members is compared in the methods that have both. The methods disagree on it if two put it in opposite orders, each by more than any stated margin, and it's otherwise too close to tell if one is within that margin. Signs are counted likewise. A percentage is null where the mean size is within the margin. Agreement between methods doesn't show that they're right.", "quantities": [{"quantity": "the solution energy at a cell's lowest site, from the element's gas (or diamond, or α-boron), in eV", "methods_and_checks": ["Plane-wave PAW DFT in VASP 6.6.1, as means over periodic cells of 100 to 120 atoms that learned potentials quenched. The learned potential PET-MAD-S 1.6 mapped the guest's sites and hops. r²SCAN chose among them, and relaxed the lowest site and the highest saddle. PBEsol and RPBE are single points on those structures, scaled to their own volumes of the host, and may themselves prefer others. No value includes vibrations, and the search can miss a lower site or chain. Between the cells of one glass, the activation energy of diffusion has a standard deviation of about 15%. The solution energy's is 0.06 eV for H in alloys and 0.2 eV in nitrides and carbides (of a typical 0.4 eV), 0.2 to 0.3 eV for N, O and F (about 10%), 0.3 to 0.4 eV for B, C and Cl (35 to 50%), and 0.2, 0.45 and 0.7 eV for He, S and Ar (about 20%). Br's is 0.7 eV, as large as its typical value. A smaller difference between two hosts may be chance. This sort of case hasn't been checked against measurements. For H in metallic glasses, the same calculation mostly gave barriers that were too high, by 30 to 80%, and too low a D."], "members": [{"member": "H", "r²SCAN": -0.55, "PBEsol": -0.62, "RPBE": -0.31}, {"member": "C", "note": "Its record lists doubts.", "r²SCAN": -1.21, "PBEsol": -0.91, "RPBE": -0.83}, {"member": "N", "note": "The mean activation energies are over only 2 of the 3 cells. The chain is one on which the added N atom itself travels. Trading places with the host's own N wasn't searched, and may be easier. Its record lists doubts.", "r²SCAN": -2.67, "PBEsol": -2.5, "RPBE": -1.64}, {"member": "O", "note": "The chain is one on which the added O atom itself travels. Trading places with the host's own O wasn't searched, and may be easier. Its record lists doubts.", "r²SCAN": -4.95, "PBEsol": -4.74, "RPBE": -4.17}, {"member": "F", "note": "Its record lists doubts.", "r²SCAN": -5.02, "PBEsol": -4.75, "RPBE": -4.35}], "agreement": {"margin": 0.05, "all methods": {"on_each_member's_sign": {"agree": 5, "disagree": 0}, "on_each_pair's_order": {"agree": 9, "disagree": 0, "too_close_to_tell": 1}}, "PBEsol against r²SCAN": {"on_each_member's_sign": {"agree": 5, "disagree": 0}, "on_each_pair's_order": {"agree": 9, "disagree": 0, "too_close_to_tell": 1}, "mean_difference": 0.176, "mean_absolute_difference_as_percent_of_the_mean_size": 7.1, "mean_absolute_difference_in_changes_between_members_as_percent_of_their_mean_size": 6.6}, "RPBE against r²SCAN": {"on_each_member's_sign": {"agree": 5, "disagree": 0}, "on_each_pair's_order": {"agree": 10, "disagree": 0}, "mean_difference": 0.62, "mean_absolute_difference_as_percent_of_the_mean_size": 21.5, "mean_absolute_difference_in_changes_between_members_as_percent_of_their_mean_size": 15.6}}}, {"quantity": "the activation energy of permeation: the highest saddle on the lowest endless chain, from the element's gas (or diamond, or α-boron), in eV", "methods_and_checks": ["Plane-wave PAW DFT in VASP 6.6.1, as means over periodic cells of 100 to 120 atoms that learned potentials quenched. The learned potential PET-MAD-S 1.6 mapped the guest's sites and hops. r²SCAN chose among them, and relaxed the lowest site and the highest saddle. PBEsol and RPBE are single points on those structures, scaled to their own volumes of the host, and may themselves prefer others. No value includes vibrations, and the search can miss a lower site or chain. Between the cells of one glass, the activation energy of diffusion has a standard deviation of about 15%. The solution energy's is 0.06 eV for H in alloys and 0.2 eV in nitrides and carbides (of a typical 0.4 eV), 0.2 to 0.3 eV for N, O and F (about 10%), 0.3 to 0.4 eV for B, C and Cl (35 to 50%), and 0.2, 0.45 and 0.7 eV for He, S and Ar (about 20%). Br's is 0.7 eV, as large as its typical value. A smaller difference between two hosts may be chance. This sort of case hasn't been checked against measurements. For H in metallic glasses, the same calculation mostly gave barriers that were too high, by 30 to 80%, and too low a D."], "members": [{"member": "H", "r²SCAN": 1.2, "PBEsol": 1.01, "RPBE": 1.31}, {"member": "C", "note": "Its record lists doubts.", "r²SCAN": 3.48, "PBEsol": 3.57, "RPBE": 3.27}, {"member": "N", "note": "The mean activation energies are over only 2 of the 3 cells. The chain is one on which the added N atom itself travels. Trading places with the host's own N wasn't searched, and may be easier. Its record lists doubts.", "PBEsol": 1.1, "RPBE": 1.44}, {"member": "O", "note": "The chain is one on which the added O atom itself travels. Trading places with the host's own O wasn't searched, and may be easier. Its record lists doubts.", "r²SCAN": -2.18, "PBEsol": -1.92, "RPBE": -1.5}, {"member": "F", "note": "Its record lists doubts.", "r²SCAN": -2.35, "PBEsol": -1.98, "RPBE": -1.9}]}, {"quantity": "the activation energy of diffusion: the highest saddle on the lowest endless chain, over the lowest site, in eV", "methods_and_checks": ["Plane-wave PAW DFT in VASP 6.6.1, as means over periodic cells of 100 to 120 atoms that learned potentials quenched. The learned potential PET-MAD-S 1.6 mapped the guest's sites and hops. r²SCAN chose among them, and relaxed the lowest site and the highest saddle. PBEsol and RPBE are single points on those structures, scaled to their own volumes of the host, and may themselves prefer others. No value includes vibrations, and the search can miss a lower site or chain. Between the cells of one glass, the activation energy of diffusion has a standard deviation of about 15%. The solution energy's is 0.06 eV for H in alloys and 0.2 eV in nitrides and carbides (of a typical 0.4 eV), 0.2 to 0.3 eV for N, O and F (about 10%), 0.3 to 0.4 eV for B, C and Cl (35 to 50%), and 0.2, 0.45 and 0.7 eV for He, S and Ar (about 20%). Br's is 0.7 eV, as large as its typical value. A smaller difference between two hosts may be chance. This sort of case hasn't been checked against measurements. For H in metallic glasses, the same calculation mostly gave barriers that were too high, by 30 to 80%, and too low a D."], "members": [{"member": "H", "r²SCAN": 1.75, "PBEsol": 1.63, "RPBE": 1.62}, {"member": "C", "note": "Its record lists doubts.", "r²SCAN": 4.69, "PBEsol": 4.47, "RPBE": 4.11}, {"member": "N", "note": "The mean activation energies are over only 2 of the 3 cells. The chain is one on which the added N atom itself travels. Trading places with the host's own N wasn't searched, and may be easier. Its record lists doubts.", "r²SCAN": 3.83, "PBEsol": 3.69, "RPBE": 3.29}, {"member": "O", "note": "The chain is one on which the added O atom itself travels. Trading places with the host's own O wasn't searched, and may be easier. Its record lists doubts.", "r²SCAN": 2.77, "PBEsol": 2.81, "RPBE": 2.67}, {"member": "F", "note": "Its record lists doubts.", "r²SCAN": 2.67, "PBEsol": 2.76, "RPBE": 2.45}], "agreement": {"margin": 0.05, "all methods": {"on_each_member's_sign": {"agree": 5, "disagree": 0}, "on_each_pair's_order": {"agree": 9, "disagree": 0, "too_close_to_tell": 1}}, "PBEsol against r²SCAN": {"on_each_member's_sign": {"agree": 5, "disagree": 0}, "on_each_pair's_order": {"agree": 9, "disagree": 0, "too_close_to_tell": 1}, "mean_difference": -0.07, "mean_absolute_difference_as_percent_of_the_mean_size": 3.9, "mean_absolute_difference_in_changes_between_members_as_percent_of_their_mean_size": 11.4}, "RPBE against r²SCAN": {"on_each_member's_sign": {"agree": 5, "disagree": 0}, "on_each_pair's_order": {"agree": 10, "disagree": 0}, "mean_difference": -0.314, "mean_absolute_difference_as_percent_of_the_mean_size": 10.0, "mean_absolute_difference_in_changes_between_members_as_percent_of_their_mean_size": 19.5}}}]}